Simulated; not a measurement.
{"material": "amorphous Ge₀.₉Sc₀.₁O₁.₄₂N₀.₃₅ on 4H-SiC", "family": "amorphous insulators on GaN and silicon carbide", "design": {"channel": "4H-SiC", "host": "Ge", "guest": "Sc", "share": 0.1, "nitrogen": 0.2}, "what": "one cell of amorphous Ge₀.₉Sc₀.₁O₁.₄₂N₀.₃₅", "formula": "Sc4Ge36N14O57", "method": "Quenched from the melt with the learned potential PET-MAD, which also gave the vibrations, and relaxed with its cell in r²SCAN (our DFT code). The gap with vibrations is from one snapshot, so its difference from the gap at rest is noisy. A gap is at Γ. It passes over one filled level for every 20 anions, and up to as many empty ones that are spread over fewer than ten atoms. The optical permittivity is from r²SCAN in VASP.", "check_against_measurements": {"summary": "Barriers for holes were compared with 18 photoemission values from three groups, mostly of simple oxides on GaN. A change of insulator within one group's values was 0.63 eV off, against 1.03 eV for predicting no change, but among the metal oxides alone it was hardly better than predicting no change. Barriers for electrons failed the same check (1.6 eV off, no better than no change), and oxynitrides, the interface's own dipole and the other properties are unchecked.", "properties": {"barrier for holes": {"bar": "missed, with an error in a change of 0.63 eV, where 0.5 was allowed and predicting no change gives 1.03", "least_change_taken_as_resolved": "0.65 eV"}}, "failed": {"barrier for electrons": "an error in a change of 1.63 eV, against a bar of 0.50 and 1.60 for predicting no change"}}, "known_limit": "Against 12 measured cases on GaN and SiC, ten of this method's conduction edges were within about 0.8 eV, as often high as low. MgO's was about 3 eV too low, and that of an oxide of Al and Ti 1.5 eV too high. So a change in the barrier for electrons between insulators was no better than predicting none.", "caveats": ["By our own rule, a cell is partly crystallised if its cations' strongest Bragg peak is over half a perfect crystal's. Glassy ones have 0.15 to 0.4 of it, and some lie between.", "The hybrid's gaps of these glasses can miss those of real films by about 2 eV either way. Silica's is 9.9 eV against a measured 8.9 (Afanas'ev and Stesmans, 2000), and MgO's barriers on GaN are 2.3 eV for holes and 0.1 for electrons, against a measured 1.2 and 2.8 (Supardan and colleagues, 2019)."], "quench_ps": 15.3, "partly_crystallised": false, "density_g_cm3": 3.858, "optical_permittivity_zz": 3.048, "gap_ev": {"r2scan": 2.886, "hse06": 3.946, "dielectric_dependent_pbe0": 5.44, "dielectric_dependent_pbe0_with_vibrations": 5.062}, "cations": {"Ge": {"anions_around": 4.111, "median_bond_angstrom": 1.776}, "Sc": {"anions_around": 5.25, "median_bond_angstrom": 2.114}}, "largest_force_left_ev_angstrom": 0.026, "structure_from_learned_potential": {"lattice_angstrom": [[11.976, 0.0, 0.0], [0.0, 11.976, 0.0], [0.0, 0.0, 11.976]], "sites_fractional": [["Ge", 0.88, 0.6722, 0.9896], ["O", 0.5802, 0.8352, 0.8324], ["O", 0.8034, 0.3728, 0.8268], ["Ge", 0.9471, 0.8818, 0.5313], ["Ge", 0.9675, 0.6968, 0.2215], ["Ge", 0.2016, 0.4382, 0.896], ["O", 0.9464, 0.0028, 0.8561], ["Ge", 0.1758, 0.8316, 0.8532], ["Ge", 0.0533, 0.2455, 0.3056], ["O", 0.15, 0.363, 0.3051], ["Ge", 0.4859, 0.5683, 0.5991], ["O", 0.0689, 0.5994, 0.1893], ["O", 0.5009, 0.7084, 0.6312], ["Ge", 0.7915, 0.0442, 0.3697], ["Ge", 0.4831, 0.9458, 0.8376], ["Ge", 0.5812, 0.2754, 0.1408], ["O", 0.6713, 0.9741, 0.3346], ["O", 0.934, 0.9468, 0.6592], ["Ge", 0.598, 0.8482, 0.3638], ["O", 0.3365, 0.1951, 0.0779], ["O", 0.6057, 0.7129, 0.038], ["O", 0.2122, 0.5686, 0.9665], ["N", 0.5145, 0.3572, 0.0281], ["Ge", 0.9256, 0.1212, 0.9739], ["O", 0.1001, 0.393, 0.9925], ["O", 0.9204, 0.2517, 0.0736], ["Ge", 0.0944, 0.2253, 0.5571], ["O", 0.7637, 0.3542, 0.6058], ["O", 0.6524, 0.5131, 0.9131], ["N", 0.4079, 0.9617, 0.9705], ["O", 0.9558, 0.803, 0.9762], ["O", 0.3416, 0.5411, 0.6109], ["N", 0.7718, 0.1467, 0.9443], ["O", 0.3374, 0.1371, 0.768], ["Ge", 0.542, 0.5112, 0.0096], ["Ge", 0.6589, 0.4274, 0.79], ["O", 0.0852, 0.8412, 0.5071], ["O", 0.5349, 0.5429, 0.4555], ["N", 0.2103, 0.3253, 0.5437], ["O", 0.3184, 0.3495, 0.9155], ["Ge", 0.3132, 0.8794, 0.0634], ["O", 0.3333, 0.9878, 0.1661], ["O", 0.3002, 0.4314, 0.1401], ["N", 0.1715, 0.8711, 0.0043], ["Sc", 0.4434, 0.2498, 0.8136], ["Ge", 0.8344, 0.2342, 0.5705], ["O", 0.0198, 0.8331, 0.2002], ["O", 0.1222, 0.1493, 0.2131], ["Sc", 0.922, 0.8466, 0.7967], ["O", 0.924, 0.544, 0.9483], ["Ge", 0.8386, 0.2414, 0.1944], ["O", 0.8652, 0.7611, 0.5605], ["O", 0.4352, 0.5628, 0.9203], ["Ge", 0.2019, 0.0928, 0.3282], ["N", 0.4186, 0.932, 0.7024], ["O", 0.9266, 0.3139, 0.2879], ["Ge", 0.6515, 0.0683, 0.9836], ["N", 0.0918, 0.1558, 0.422], ["O", 0.8978, 0.954, 0.4139], ["N", 0.8274, 0.1532, 0.6985], ["O", 0.6286, 0.3568, 0.436], ["N", 0.6123, 0.2827, 0.7932], ["O", 0.3147, 0.8048, 0.522], ["Ge", 0.0342, 0.8912, 0.067], ["N", 0.9844, 0.2153, 0.87], ["O", 0.086, 0.1341, 0.6701], ["O", 0.787, 0.5436, 0.4783], ["O", 0.5221, 0.5626, 0.1482], ["O", 0.1875, 0.9539, 0.7756], ["Ge", 0.2851, 0.4098, 0.6486], ["Ge", 0.5101, 0.4125, 0.3741], ["Ge", 0.6857, 0.4547, 0.5345], ["Ge", 0.2631, 0.3186, 0.4], ["N", 0.3639, 0.7362, 0.0825], ["O", 0.9665, 0.2951, 0.5476], ["Ge", 0.2144, 0.9031, 0.4873], ["Ge", 0.8127, 0.6825, 0.4467], ["O", 0.9298, 0.6825, 0.3593], ["Ge", 0.5039, 0.7142, 0.1523], ["O", 0.5379, 0.8919, 0.4922], ["Ge", 0.331, 0.6573, 0.9574], ["O", 0.6976, 0.7418, 0.3858], ["O", 0.7844, 0.7392, 0.8896], ["O", 0.4063, 0.3487, 0.6942], ["Ge", 0.4191, 0.0733, 0.079], ["Sc", 0.936, 0.3711, 0.9388], ["O", 0.8492, 0.6764, 0.1328], ["Ge", 0.9666, 0.1143, 0.7547], ["O", 0.2198, 0.9514, 0.3483], ["N", 0.5011, 0.8103, 0.2604], ["O", 0.9745, 0.0244, 0.0742], ["O", 0.8255, 0.1046, 0.2384], ["O", 0.5012, 0.3247, 0.2548], ["O", 0.2494, 0.0273, 0.5601], ["O", 0.78, 0.161, 0.4565], ["Ge", 0.4444, 0.8344, 0.587], ["O", 0.7179, 0.3172, 0.1681], ["O", 0.3139, 0.1887, 0.3507], ["O", 0.3, 0.7505, 0.8477], ["Ge", 0.2933, 0.0198, 0.7006], ["Ge", 0.6637, 0.8064, 0.9467], ["Ge", 0.7514, 0.2257, 0.8117], ["O", 0.062, 0.7681, 0.7909], ["O", 0.6957, 0.9317, 0.0157], ["O", 0.3677, 0.4172, 0.4045], ["Sc", 0.1426, 0.466, 0.1458], ["O", 0.5642, 0.0706, 0.8598], ["N", 0.5633, 0.1261, 0.099], ["N", 0.6125, 0.5039, 0.6615], ["O", 0.1797, 0.4363, 0.7529], ["Ge", 0.3662, 0.3362, 0.0576]]}, "structure_after_r2scan": {"lattice_angstrom": [[12.183, 0.206, -0.128], [0.206, 11.711, -0.458], [-0.128, -0.458, 11.795]], "sites_fractional": [["Ge", 0.8767, 0.6645, 0.9745], ["O", 0.5686, 0.8326, 0.8329], ["O", 0.8016, 0.3569, 0.8374], ["Ge", 0.9583, 0.8861, 0.5135], ["Ge", 0.9557, 0.6936, 0.2176], ["Ge", 0.2005, 0.44, 0.9029], ["O", 0.9339, 0.9841, 0.8459], ["Ge", 0.1778, 0.8368, 0.8477], ["Ge", 0.0645, 0.2245, 0.3023], ["O", 0.1618, 0.3436, 0.3059], ["Ge", 0.4805, 0.5689, 0.6094], ["O", 0.0469, 0.5784, 0.2017], ["O", 0.4993, 0.7137, 0.6393], ["Ge", 0.7893, 0.0556, 0.3689], ["Ge", 0.4685, 0.9445, 0.8444], ["Ge", 0.5873, 0.2886, 0.1412], ["O", 0.6654, 0.9932, 0.3725], ["O", 0.9713, 0.9527, 0.6499], ["Ge", 0.591, 0.8662, 0.3762], ["O", 0.3412, 0.217, 0.0954], ["O", 0.5964, 0.7111, 0.0325], ["O", 0.209, 0.5837, 0.9567], ["N", 0.5188, 0.3644, 0.0252], ["Ge", 0.9171, 0.1043, 0.9669], ["O", 0.105, 0.3935, 0.9983], ["O", 0.9114, 0.2454, 0.0723], ["Ge", 0.1068, 0.2154, 0.5553], ["O", 0.7815, 0.3726, 0.616], ["O", 0.6545, 0.5121, 0.9135], ["N", 0.3972, 0.9717, 0.9799], ["O", 0.9615, 0.7842, 0.957], ["O", 0.3402, 0.5443, 0.6285], ["N", 0.7654, 0.1318, 0.9348], ["O", 0.3269, 0.153, 0.7686], ["Ge", 0.5453, 0.5219, 0.0077], ["Ge", 0.6626, 0.4186, 0.7859], ["O", 0.087, 0.8288, 0.4768], ["O", 0.5169, 0.5546, 0.4591], ["N", 0.2191, 0.3145, 0.5484], ["O", 0.3217, 0.3554, 0.923], ["Ge", 0.3049, 0.8914, 0.0659], ["O", 0.3258, 0.0099, 0.1747], ["O", 0.2981, 0.4576, 0.1458], ["N", 0.1658, 0.8754, 0.0039], ["Sc", 0.4493, 0.25, 0.8157], ["Ge", 0.8501, 0.2436, 0.5754], ["O", 0.0196, 0.8217, 0.1925], ["O", 0.1291, 0.1263, 0.1991], ["Sc", 0.9294, 0.8297, 0.7694], ["O", 0.9265, 0.5331, 0.9293], ["Ge", 0.8389, 0.2393, 0.1978], ["O", 0.8706, 0.7801, 0.5657], ["O", 0.4352, 0.5639, 0.917], ["Ge", 0.2261, 0.0692, 0.3012], ["N", 0.3988, 0.9326, 0.7101], ["O", 0.9397, 0.3007, 0.291], ["Ge", 0.647, 0.0669, 0.9843], ["N", 0.1133, 0.14, 0.4139], ["O", 0.8988, 0.9632, 0.4068], ["N", 0.838, 0.1477, 0.6871], ["O", 0.6354, 0.3663, 0.4346], ["N", 0.6156, 0.2726, 0.7781], ["O", 0.314, 0.7894, 0.5134], ["Ge", 0.0279, 0.8796, 0.0608], ["N", 0.986, 0.193, 0.8735], ["O", 0.0971, 0.1394, 0.6753], ["O", 0.787, 0.5555, 0.4873], ["O", 0.5212, 0.575, 0.1513], ["O", 0.1806, 0.9691, 0.7893], ["Ge", 0.2901, 0.4078, 0.6563], ["Ge", 0.5081, 0.4172, 0.3844], ["Ge", 0.6942, 0.4623, 0.5407], ["Ge", 0.2727, 0.2984, 0.406], ["N", 0.3621, 0.7486, 0.0847], ["O", 0.9805, 0.2928, 0.5502], ["Ge", 0.2156, 0.8902, 0.4734], ["Ge", 0.8034, 0.6944, 0.4527], ["O", 0.9079, 0.7053, 0.3555], ["Ge", 0.5008, 0.7289, 0.1537], ["O", 0.5203, 0.9033, 0.5033], ["Ge", 0.329, 0.6619, 0.9546], ["O", 0.6807, 0.7495, 0.4062], ["O", 0.7754, 0.7294, 0.8818], ["O", 0.4148, 0.3527, 0.7014], ["Ge", 0.4195, 0.0895, 0.0894], ["Sc", 0.9413, 0.3576, 0.94], ["O", 0.8434, 0.6781, 0.1195], ["Ge", 0.9753, 0.0945, 0.7439], ["O", 0.2298, 0.9264, 0.3339], ["N", 0.5097, 0.8431, 0.2536], ["O", 0.9563, 0.0116, 0.073], ["O", 0.8067, 0.1019, 0.2307], ["O", 0.4987, 0.3441, 0.2497], ["O", 0.2431, 0.0168, 0.5582], ["O", 0.7934, 0.1871, 0.4469], ["Ge", 0.4344, 0.834, 0.5894], ["O", 0.7211, 0.3265, 0.1794], ["O", 0.3292, 0.1683, 0.3458], ["O", 0.3052, 0.7586, 0.8472], ["Ge", 0.2769, 0.0292, 0.7053], ["Ge", 0.6568, 0.7992, 0.9432], ["Ge", 0.7509, 0.2105, 0.8052], ["O", 0.0753, 0.7663, 0.77], ["O", 0.6866, 0.9286, 0.0203], ["O", 0.375, 0.3964, 0.4267], ["Sc", 0.142, 0.4495, 0.1666], ["O", 0.5482, 0.0721, 0.8672], ["N", 0.5645, 0.1344, 0.1049], ["N", 0.6112, 0.505, 0.6651], ["O", 0.1809, 0.4287, 0.7566], ["Ge", 0.3739, 0.3563, 0.0662]]}, "run_times": ["r²SCAN and HSE06 on the channel's crystal in our DFT code (8 atoms): 8 s on 16 vCPUs (Intel Xeon).", "melt, quench and vibrations of the glass with PET-MAD, 6 runs (111 atoms): 2,089 to 2,262 s each on 4 vCPUs (AMD EPYC).", "r²SCAN relaxation of the glass in our DFT code, 6 runs (111 atoms): 370 to 761 s each on 16 vCPUs (AMD EPYC, Intel Xeon).", "levels of the glass in our DFT code, once with HSE06 and twice with dielectric-dependent PBE0, 6 runs (111 atoms): 310 to 1,553 s each on 16 vCPUs (AMD EPYC, Intel Xeon).", "melt and quench of the insulator on the channel with PET-MAD, 10 runs (290 atoms): 1,181 to 2,045 s each on 16 vCPUs (AMD EPYC).", "r²SCAN relaxation of the stack in our DFT code, 10 runs (386 atoms): 203 to 824 s each on 16 vCPUs (AMD EPYC, Intel Xeon)."]}